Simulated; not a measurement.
{"formula": "TmAgSn", "space_group": "P-62m", "property": "Mössbauer parameters", "of": {"nucleus": "119Sn"}, "method": {"name": "r²SCAN", "program": "our DFT code", "known_error": "In our tests its isomer shifts missed 27 measured ones by 0.12 mm/s on average, and its splittings were typically a quarter off, and too large for tin(II)."}, "notes": ["The parameters are for atoms at rest. Velocities are for the γ ray of 23.87 keV. The splitting has the sign of eQVzz, for the excited level's tabulated quadrupole moment Q of −132 mb (Stone, IAEA, INDC(NDS)-0833, 2021). A site's number counts its element's sites in the structure's order.", "The isomer shift is against CaSnO₃ or SnO₂, from the density at the nucleus by a straight line that is fitted to the measured shifts of 27 sites. How well it ranks similar crystals hasn't been tested. Any hyperfine field from the 4f moments of Tm is left out.", "Spin–orbit coupling is left out, which can move the gradients at and beside Sn. In our tests it moved some heavy elements' by next to nothing, and Bi's in Bi₂Se₃ by over half.", "The remaining notes are on the crystal's structure and ground state.", "A real form can lie above another if it is made at high pressure or temperature. DFT can also misrank two forms, as r²SCAN puts rutile above anatase, and hcp Co above bcc.", "Tm is calculated as trivalent, with its 4f electrons held in the core, so their moment and levels are left out. Its PAW file is pslibrary's, regenerated with an added f projector that was set by agreement with VASP.", "The ground state's values with spin–orbit coupling are our DFT code's without it, plus the changes that VASP finds in r²SCAN, since our DFT code can't add it with our PAW files that hold 4f electrons in the core."], "values": {"sites": {"Sn1": {"isomer_shift_mm_per_s": 1.69, "quadrupole_splitting_mm_per_s": -0.26, "Vzz_1e21_V_per_m2": 3.18, "asymmetry": 0, "Vzz_axis": "along c"}, "Sn2": {"isomer_shift_mm_per_s": 1.7, "quadrupole_splitting_mm_per_s": 0.75, "Vzz_1e21_V_per_m2": -9.01, "asymmetry": 0, "Vzz_axis": "along c"}}, "mean_isomer_shift_mm_per_s": 1.7}, "structure": {"cell": {"a": 7.308, "c": 4.433}, "sites": [["Tm", "3f", 0.4297, 0, 0], ["Ag", "3g", 0.753, 0, 0.5], ["Sn", "1a", 0, 0, 0], ["Sn", "2d", "1/3", "2/3", 0.5]], "relaxed_in": "r²SCAN", "starting_structure": "a calculated one from the Materials Project"}, "ground_state": {"method": "r²SCAN", "program": "our DFT code", "energy_above_hull_meV_per_atom": 21, "magnetic_order_without_4f_moments": "none"}, "notes_on_the_results": {"notes": ["By Löwdin's projections, Sn1's valence shell holds 1.45 s and 3.50 p electrons, of which the p orbital along the axis of Vzz holds 1.18 electrons, and the two across it 1.16 each on average; Sn2's valence shell holds 1.35 s and 3.43 p electrons, of which the p orbital along the axis of Vzz holds 1.17 electrons, and the two across it 1.13 each on average. These counts move charge from anions to cations, so they compare only between sites with like neighbours, and to about 0.03 electron. In our tests an imbalance of under 0.2 electron followed the gradient poorly. In a few test crystals an s electron was worth about +3.6 mm/s of shift, and a p electron −0.4.", "The remaining notes are on the crystal's structure and ground state.", "The crystal lies 21 meV per atom above another structure of this formula, one from the Materials Project in space group P6_3mc."]}, "run_times": {"this_property": ["Our DFT code, r²SCAN single point with electric field gradients (9 atoms, 2,299 k-points): 26 s on 16 vCPUs (AMD EPYC).", "Our DFT code, r²SCAN single point with electric field gradients (9 atoms, 1,134 k-points): 57 s on 4 vCPUs (AMD EPYC).", "Our DFT code, r²SCAN single point (9 atoms, 539 k-points): 41 s on 4 vCPUs (AMD EPYC).", "Together these used 13 vCPU-minutes."]}}